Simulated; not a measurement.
{"property": "the formation energy and dipole of a step, from a vicinal face", "crystal": "fcc Rh", "terrace": "(111)", "step": "the B step (close-packed, with a triangular microfacet)", "vicinal_face": "(775)", "PBEsol_sizes_ang": {"terraces' width": 14.64, "step's period": 2.67, "step's height": 2.18}, "series": ["The B step (close-packed, with a triangular microfacet) on Rh(111), by the terraces' width", "The B step (close-packed, with a triangular microfacet) between (111) terraces, on the (775) faces of fcc crystals, by the crystal"], "method": "Plane-wave PAW DFT in VASP 6.6.1, in r²SCAN+rVV10, PBEsol, RPBE and LDA, with the dataset Rh (made for PBE), a cutoff of 400 eV and 0.3 eV of first-order Methfessel–Paxton smearing, from which the energies are extrapolated to none. In rVV10, b is 11.95. PBEsol relaxed the atoms, keeping their symmetry, until no force passed 0.008 eV/Å, with rough real-space projectors and 19 k-points in the whole zone. Each method's energy is a single point on that structure, stretched to the method's own bulk lattice, on 104 k-points in PBEsol and as dense a mesh in the others. Each slab's energy includes a small correction for the truncation of its Ewald sum. The runs have no spin. There is no spin–orbit, zero-point or thermal term. No reconstruction was tried, though some real faces and edges have one.", "definitions": "A vicinal face is a regular staircase of terraces and steps, each one layer high. The step's energy is the face's energy less that of its terraces, for each period or length of step, so it includes the steps' interaction at this spacing. The terraces' part is read from a straight line through the energies of relaxed flat slabs of 4 to 12 layers, whose single points have 1764 k-points, at as many Rh atoms for the area projected on the terrace. That fit, and the mean that gives the terrace's work function, weight the thicker slabs more. The dipole is the fall in the work function from the flat terrace's, times the face's area for each period of step and the vacuum's permittivity, and is positive with its positive end outward. Each slab was cut from the bulk crystal with a centre of inversion, so that its two faces are alike, and no atom is held. Lengths are in Å, and atoms are listed from the outermost in. Neighbours are those within 3.20 Å as cut. An atom's move and the mean change in its distances to them are from the slab as cut. Its d centre is the mean energy of its filled d states, relative to the Fermi level.", "known_errors": "This method missed our check against 13 measured step energies, some of which are free energies at high temperature. r²SCAN+rVV10's median error was 17% (PBEsol 11%, LDA 14%, RPBE 41%), within our mark of 20%, but only 61% of clearly different pairs came in the right order, where we asked for 80%. Its eight values on Cu, Ag, Pt and Pb were all within 20%, and two on TiN(100) within 31%. On Nb(110) it was five times the measured value, whose surface probably held oxygen. Its dipoles were 28% under the measured one on Cu(111), and 76% under on Pt(111). In PBEsol tests, steps' energies on Cu(111), Cu(100), Ru(0001), Mo(110) and Ir(111) stayed within ±1.5% in slabs 16 to 24 Å thick. Al's were up to 17% higher at 18 Å than at 24 Å with a denser k-mesh and wider smearing, and their dipoles were up to 3.5 times as large, or of the other sign. From 24 to 36 Å, four of Al's then stayed within ±3%, though their dipoles still moved by 10 to 28%. One on Ir(110) varied by ±9% from 18 to 30 Å, one on Pb(100) by ±10% from 18 to 24 Å, and one on Pb(111) by ±13% from 18 to 36 Å. On wide terraces of Cu and Ag, a k-mesh 1.7 times as dense each way moved them by 1 to 3%. Relaxing in each method moved those on Cu, Ru, Mo and TiN(100) by at most 0.5%. None of 13 steps found a lower structure when shaken in a cell twice as long.", "step_energy_meV_per_period": {"r²SCAN+rVV10": 513, "PBEsol": 521, "RPBE": 403, "LDA": 554}, "step_energy_meV_per_ang": {"r²SCAN+rVV10": 191.3, "PBEsol": 195.4, "RPBE": 148.1, "LDA": 208.7}, "agreement": "The methods agree on its sign, and their range is 30% of their mean.", "changes_in_PBEsol's_energy_per_period_in_numerical_checks": {"a slab about 13 Å thick in place of 18": "-12 meV (2%)", "a k-mesh about 1.25 times as coarse each way": "+1 meV (0%)", "the two flat slabs of the nearest thicknesses in place of the line through all": "-5 meV (1%)"}, "trial_with_spin": "In r²SCAN+rVV10, on the relaxation's k-mesh and begun with 1 μB on each transition-metal atom, the thinner slab kept up to 0.52 μB on an atom, and changed in energy by -5 meV for each period of step, with its terrace and all that lies beneath.", "vicinal_face's_surface_energy_J_per_m2": {"r²SCAN+rVV10": 2.792, "PBEsol": 2.63, "RPBE": 1.955, "LDA": 2.821}, "vicinal_face's_work_function_eV": {"r²SCAN+rVV10": 5.04, "PBEsol": 5.1, "RPBE": 4.79, "LDA": 5.36}, "step_dipole_debye_per_period": {"r²SCAN+rVV10": 0.199, "PBEsol": 0.193, "RPBE": 0.179, "LDA": 0.188}, "change_in_PBEsol's_dipole_on_the_thinner_slab": "+0.007 debye (4%)", "in_PBEsol": {"missing_neighbours_per_period_beyond_the_terraces'": 2.0, "estimate_from_the_terrace's_energy_and_square_roots_of_neighbour_counts_meV_per_period": 704, "fall_in_the_step's_energy_by_relaxation_meV_per_period": 86, "slab": {"face": "(775)", "atoms": {"Rh": 52}, "thickness_in_the_terrace's_layers": 8.2, "cell_ang": [[2.669, 0.0, 0.0], [1.334, 14.798, 0.0], [0.0, 0.0, 29.4]], "upper_face's_atoms_that_lack_neighbours": ["Rh at 3.34 13.80 23.28; 7 neighbours; moved by +0.00 -0.09 -0.10; bonds -1.9%; d centre -2.34 eV", "Rh at 2.00 11.58 22.97; 9 neighbours; moved by +0.00 -0.03 -0.06; bonds -1.1%; d centre -2.64 eV", "Rh at 3.34 9.33 22.64; 9 neighbours; moved by +0.00 +0.01 -0.05; bonds -0.6%; d centre -2.58 eV", "Rh at 2.00 7.04 22.31; 9 neighbours; moved by +0.00 +0.00 -0.05; bonds -0.5%; d centre -2.55 eV", "Rh at 0.67 4.77 21.97; 9 neighbours; moved by +0.00 +0.02 -0.04; bonds -0.6%; d centre -2.56 eV", "Rh at 2.00 2.50 21.65; 9 neighbours; moved by +0.00 +0.03 -0.03; bonds -0.7%; d centre -2.60 eV", "Rh at 0.67 0.22 21.39; 11 neighbours; moved by +0.00 +0.04 +0.05; bonds -0.1%; d centre -2.91 eV"]}}, "terrace's_surface_energy_J_per_m2": {"r²SCAN+rVV10": 2.615, "PBEsol": 2.445, "RPBE": 1.817, "LDA": 2.623}, "terrace's_work_function_eV": {"r²SCAN+rVV10": 5.23, "PBEsol": 5.29, "RPBE": 4.96, "LDA": 5.54}, "bulk_lattices_ang": {"r²SCAN+rVV10": {"a": 3.795}, "PBEsol": {"a": 3.774}, "RPBE": {"a": 3.848}, "LDA": {"a": 3.754}}, "doubts": ["Some of these results are doubtful; see the notes after them."], "notes_on_the_results": {"doubts": ["In r²SCAN+rVV10, spin lowers the thinner slab by 5 meV for each period of step, so that method's values, which are without spin, aren't of its lowest state. The other methods weren't tried with spin."]}, "run_times": ["r²SCAN+rVV10 fit of a bulk lattice, in VASP (1 atoms): 94 s on 16 vCPUs (AMD EPYC).", "PBEsol fit of a bulk lattice, in VASP (1 atoms): 28 s on 16 vCPUs (Intel Xeon).", "RPBE fit of a bulk lattice, in VASP (1 atoms): 28 s on 16 vCPUs (AMD EPYC).", "LDA fit of a bulk lattice, in VASP (1 atoms): 46 s on 16 vCPUs (AMD EPYC).", "PBEsol relaxation of a slab, in VASP, 2 runs (38 to 52 atoms): 599 to 1,473 s each on 32 vCPUs (AMD EPYC).", "r²SCAN+rVV10 single point of a slab, in VASP, 3 runs (38 to 52 atoms): 410 to 5,440 s each on 32 vCPUs (AMD EPYC).", "PBEsol relaxation of a slab, in VASP, 9 runs (4 to 12 atoms): 37 to 351 s each on 16 vCPUs (AMD EPYC).", "r²SCAN+rVV10 single point of a slab, in VASP, 10 runs (4 to 12 atoms): 109 to 976 s each on 16 vCPUs (AMD EPYC, Intel Xeon).", "PBEsol single point of a slab, in VASP, 3 runs (38 to 52 atoms): 1,014 to 2,168 s each on 32 vCPUs (AMD EPYC).", "PBEsol single point of a slab, in VASP, 9 runs (4 to 12 atoms): 33 to 342 s each on 16 vCPUs (AMD EPYC).", "RPBE single point of a slab, in VASP (52 atoms): 2,728 s on 32 vCPUs (AMD EPYC).", "RPBE single point of a slab, in VASP, 9 runs (4 to 12 atoms): 57 to 379 s each on 16 vCPUs (AMD EPYC, Intel Xeon).", "LDA single point of a slab, in VASP (52 atoms): 2,057 s on 32 vCPUs (AMD EPYC).", "LDA single point of a slab, in VASP, 9 runs (4 to 12 atoms): 38 to 440 s each on 16 vCPUs (AMD EPYC)."]}